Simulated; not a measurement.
{"material": "amorphous SiO₂/largely crystalline HfO₂ with an oxide layer of 75% W and 25% Lu", "family": "dipole layers between amorphous silica and largely crystalline hafnia", "design": {"dopant": "Lu", "codopant": "W", "share": 75}, "added_cations_1e14_per_cm2": {"Lu": 1.81, "W": 5.44}, "method": "Learned potentials made this structure. NEP89 quenched the two films, and PET-MAD relaxed them, and then, with every mass set to 25 u, melted the middle of the stack at 5000 K, held it at 3200 K for 4.5 ps, cooled it to 1400 K in 9 ps and then to 100 K, and relaxed it. r²SCAN at 500 eV (PAW, Γ point, dipole correction) then relaxed it for up to 12 steps, towards 0.12 eV/Å. Atoms tagged 0 stayed where the potentials put them, and those tagged 2 moved as one body. The undoped stacks' and crystalline oxides' values were calculated beforehand in the DFT code, with the same PAW files. A threshold shift is the vacuum step of a blank, which is the same stack with a layer of HfO₂, less this stack's.", "check_against_measurements": "This method missed its check: for six elements, differences between mean shifts were 0.32 V off, where 0.25 was allowed and predicting no change gives 0.44. That supports a large change's direction, and not its size. The other quantities are unchecked. No measured shift was compared for Lu. No measured shift was compared for W.", "limits": "There is no silicon channel, gate metal or fixed charge, and the layer was put at the interface by hand. The potentials have no explicit long-range electrostatics. PET-MAD's energies favour large dipoles more than r²SCAN's do, so it probably exaggerates differences between layers. The slab's free faces can set its gap. The melt's height is fixed by an assumed volume for each oxide, which the added thickness mostly repeats.", "note": "This is one small glass. Its step scatters from glass to glass by 0.6 to 1.2 V, depending on the layer, so only the mean of many is a prediction. A state's shares are as the DFT code divides it among the atoms, and another division would give other shares.", "zero_of_the_shifts": "The blank only adds HfO₂ to HfO₂, which should shift nothing, yet its vacuum step lies 0.26 ± 0.05 V from that of the stack with no layer, for an unknown cause. So the zero of these shifts is unsure by about that much, and those from the blank were mostly more negative than the measured ones. This layer's mean shift is negative from the blank and positive from the stack with no layer, so the calculation doesn't show which way it moves a threshold.", "threshold_shift_of_all_cells_V": {"mean": -0.038, "standard_error": 0.074, "cells": 126, "mean_from_the_stack_with_no_layer": 0.243}, "r2SCAN": {"vacuum_step_hafnia_less_silica_eV": -1.399, "slab_gap_eV": 2.846, "highest_filled_state_shares": {"Si": 0.04, "O": 0.91, "Hf": 0.0, "W": 0.0, "Lu": 0.06}, "lowest_empty_state_shares": {"Si": 0.0, "O": 0.38, "Hf": 0.07, "W": 0.55, "Lu": 0.0}, "threshold_shift_V": -0.518, "largest_force_left_eV_per_angstrom": 0.276, "dopants": {"Lu": {"effective_coordination_number": 4.74, "oxygen_bond_angstrom": 2.156, "share_of_its_oxygens_on_Si": 0.5, "share_of_its_oxygens_on_Hf": 0.2}, "W": {"effective_coordination_number": 4.39, "oxygen_bond_angstrom": 1.83, "share_of_its_oxygens_on_Si": 0.12, "share_of_its_oxygens_on_Hf": 0.62}}, "Si_O_Si_bridges": 44, "oxygens_on_one_Si": 8, "O_O_bonds": 0}, "structure_from_the_learned_potentials": {"cell_angstrom": [10.5, 10.5, 30.0], "elements": "Si Si O O Si O Si O O O O O Si O O O Si O O O O Si O O Si O O O O O Si O O O O O O Si O O Si O O O Si O O O O O O Si O Si O O O Si O Si Si O Si Si Si Si Si O Si O Si O O O O Hf O Hf O O Hf O O Hf Hf Hf O Hf Hf O Hf O O O O O O O O Hf Hf O O O Hf Hf O Hf O O O O O Hf O O Hf Hf O O O Hf O O O O O Hf O O O Hf Hf O O O O Hf Hf Hf O O O O W O W O W O O W W O O O O O O O O O O O O O O Lu O O W O Lu", "tags": "11101100101010010100111100111001100011101110011100100000011110100000011022212222111112112111122221212221221222112112221111211121112221221121212111111111111111111111111111111", "positions_angstrom": [[10.123, 7.773, 11.39], [2.85, 1.835, 12.694], [9.369, 7.256, 12.74], [8.092, 8.083, 7.664], [0.29, 3.129, 8.935], [3.298, 4.245, 18.477], [3.524, 4.917, 7.689], [3.116, 3.634, 6.745], [0.046, 9.299, 11.717], [4.098, 6.416, 5.197], [9.666, 4.645, 12.536], [0.769, 2.7, 5.768], [1.603, 9.735, 11.581], [2.774, 8.664, 6.167], [2.64, 6.227, 7.33], [7.872, 1.433, 9.41], [5.498, 5.743, 5.83], [0.733, 4.537, 9.502], [1.29, 6.825, 5.242], [4.812, 10.078, 5.761], [3.913, 7.657, 9.368], [8.588, 5.782, 12.781], [6.314, 2.429, 16.53], [2.526, 8.697, 12.47], [6.309, 0.128, 5.955], [5.06, 5.32, 7.336], [3.546, 6.297, 11.558], [1.026, 6.877, 11.251], [3.48, 4.925, 9.315], [6.863, 2.955, 7.399], [2.055, 2.389, 6.724], [5.362, 1.733, 9.502], [1.822, 6.356, 13.591], [10.346, 6.828, 7.583], [1.585, 2.335, 8.282], [8.13, 5.674, 8.677], [1.833, 0.72, 12.071], [8.442, 2.441, 10.534], [4.212, 1.784, 11.808], [6.619, 6.899, 5.773], [7.31, 1.045, 12.911], [4.479, 9.921, 10.568], [9.371, 7.643, 9.972], [3.594, 10.123, 8.196], [2.75, 7.057, 5.936], [4.049, 3.438, 15.784], [5.75, 5.848, 9.96], [10.06, 2.491, 10.291], [6.418, 1.572, 5.196], [9.166, 7.465, 5.342], [8.226, 2.106, 12.112], [3.431, 10.082, 6.59], [10.021, 4.987, 5.831], [7.791, 7.989, 6.056], [2.642, 0.963, 6.226], [6.151, 4.342, 5.222], [6.517, 0.387, 7.54], [4.194, 6.2, 10.057], [7.78, 5.575, 14.191], [3.5, 9.217, 9.511], [5.13, 0.86, 10.873], [9.66, 3.036, 7.751], [7.268, 5.322, 10.058], [9.029, 7.041, 8.503], [10.364, 6.546, 5.972], [6.956, 3.012, 5.766], [6.589, 1.735, 8.426], [8.534, 3.008, 5.369], [9.867, 3.431, 6.177], [7.524, 3.749, 10.234], [2.334, 7.099, 12.301], [7.341, 9.453, 5.503], [6.11, 7.366, 24.798], [8.502, 9.114, 22.79], [3.303, 0.365, 24.745], [2.143, 0.327, 15.797], [5.781, 2.115, 22.987], [9.919, 0.362, 23.276], [6.11, 0.366, 24.798], [3.253, 9.116, 22.788], [8.358, 2.129, 17.257], [7.14, 3.632, 20.776], [6.964, 6.351, 16.726], [3.392, 2.078, 20.595], [0.306, 0.342, 19.066], [7.254, 9.114, 24.375], [9.904, 7.578, 21.164], [8.23, 1.984, 20.648], [4.668, 7.365, 23.271], [8.057, 4.18, 17.626], [3.175, 9.248, 20.752], [1.944, 8.17, 19.697], [9.459, 5.599, 19.369], [5.781, 5.614, 22.986], [3.252, 2.116, 22.789], [0.861, 0.362, 24.801], [3.252, 5.618, 22.789], [2.125, 5.318, 15.98], [8.551, 3.866, 24.75], [3.558, 5.679, 20.33], [2.006, 5.612, 24.376], [6.11, 3.866, 24.8], [0.531, 9.114, 22.988], [9.678, 3.786, 21.124], [7.255, 5.614, 24.376], [2.006, 2.113, 24.376], [7.332, 1.404, 18.796], [7.255, 2.114, 24.376], [0.86, 3.863, 24.804], [3.301, 3.865, 24.744], [4.501, 0.358, 21.166], [9.733, 2.293, 19.079], [8.502, 2.116, 22.792], [2.914, 8.36, 17.669], [9.739, 9.089, 19.052], [3.302, 7.366, 24.747], [9.918, 7.363, 23.276], [4.669, 3.866, 23.272], [2.338, 8.806, 15.683], [6.27, 5.902, 19.293], [1.801, 10.204, 17.75], [7.817, 5.492, 20.677], [0.53, 5.613, 22.989], [1.912, 2.224, 16.607], [9.794, 5.786, 16.068], [7.094, 0.153, 20.866], [0.53, 2.113, 22.991], [5.714, 0.231, 19.357], [4.207, 3.926, 21.085], [4.186, 9.416, 19.016], [0.862, 7.363, 24.801], [2.007, 9.112, 24.375], [9.918, 3.863, 23.277], [7.288, 7.385, 21.072], [8.551, 7.365, 24.751], [8.551, 0.364, 24.749], [9.948, 0.752, 17.047], [8.334, 8.975, 20.728], [4.67, 0.366, 23.273], [0.214, 7.275, 19.313], [5.78, 9.116, 22.985], [9.706, 0.384, 20.988], [8.502, 5.617, 22.791], [4.551, 1.773, 19.07], [8.272, 4.966, 15.973], [7.645, 5.977, 11.483], [9.286, 10.334, 15.338], [6.426, 0.38, 11.738], [5.918, 7.188, 17.98], [1.454, 5.564, 20.091], [4.18, 7.396, 21.168], [0.313, 4.082, 19.63], [5.04, 1.924, 15.452], [8.65, 3.277, 15.416], [1.181, 7.249, 17.513], [9.597, 8.634, 15.577], [4.345, 0.554, 16.335], [7.761, 0.395, 16.167], [2.178, 3.251, 12.617], [4.808, 8.036, 16.791], [6.171, 1.639, 13.979], [1.981, 9.42, 10.037], [6.743, 8.649, 18.716], [4.043, 6.708, 18.585], [0.703, 4.105, 17.856], [1.974, 0.429, 20.334], [8.35, 0.055, 13.695], [0.962, 4.548, 11.594], [3.277, 1.343, 14.22], [1.596, 3.0, 20.217], [2.517, 3.907, 16.927], [0.438, 0.405, 14.719], [0.921, 7.135, 15.368]]}, "structure_after_r2SCAN": {"cell_angstrom": [10.5, 10.5, 30.0], "elements": "Si Si O O Si O Si O O O O O Si O O O Si O O O O Si O O Si O O O O O Si O O O O O O Si O O Si O O O Si O O O O O O Si O Si O O O Si O Si Si O Si Si Si Si Si O Si O Si O O O O Hf O Hf O O Hf O O Hf Hf Hf O Hf Hf O Hf O O O O O O O O Hf Hf O O O Hf Hf O Hf O O O O O Hf O O Hf Hf O O O Hf O O O O O Hf O O O Hf Hf O O O O Hf Hf Hf O O O O W O W O W O O W W O O O O O O O O O O O O O O Lu O O W O Lu", "tags": "11101100101010010100111100111001100011101110011100100000011110100000011022212222111112112111122221212221221222112112221111211121112221221121212111111111111111111111111111111", "positions_angstrom": [[10.18, 7.808, 11.336], [2.987, 1.827, 12.675], [9.439, 7.27, 12.679], [8.092, 8.083, 7.664], [0.3, 3.126, 8.927], [3.86, 4.372, 18.283], [3.524, 4.917, 7.689], [3.116, 3.634, 6.745], [0.102, 9.338, 11.662], [4.098, 6.416, 5.197], [9.742, 4.642, 12.489], [0.769, 2.7, 5.768], [1.676, 9.736, 11.567], [2.774, 8.664, 6.167], [2.64, 6.227, 7.33], [7.886, 1.422, 9.385], [5.498, 5.743, 5.83], [0.728, 4.538, 9.503], [1.29, 6.825, 5.242], [4.812, 10.078, 5.761], [4.039, 7.652, 9.294], [8.686, 5.793, 12.741], [6.699, 2.421, 16.385], [2.526, 8.679, 12.513], [6.309, 0.128, 5.955], [5.06, 5.32, 7.336], [3.615, 6.347, 11.501], [1.078, 6.912, 11.168], [3.488, 4.929, 9.313], [6.863, 2.955, 7.399], [2.055, 2.389, 6.724], [5.371, 1.73, 9.496], [1.875, 6.266, 13.463], [10.346, 6.828, 7.583], [1.585, 2.335, 8.282], [8.13, 5.674, 8.677], [2.006, 0.721, 11.974], [8.506, 2.407, 10.501], [4.381, 1.773, 11.842], [6.619, 6.899, 5.773], [7.441, 0.922, 12.804], [4.518, 9.903, 10.566], [9.38, 7.664, 9.953], [3.594, 10.123, 8.196], [2.75, 7.057, 5.936], [4.448, 3.534, 15.606], [5.788, 5.769, 9.961], [10.112, 2.423, 10.252], [6.418, 1.572, 5.196], [9.166, 7.465, 5.342], [8.335, 2.035, 12.073], [3.431, 10.082, 6.59], [10.021, 4.987, 5.831], [7.791, 7.989, 6.056], [2.642, 0.963, 6.226], [6.151, 4.342, 5.222], [6.517, 0.387, 7.54], [4.258, 6.198, 10.009], [7.938, 5.575, 14.196], [3.57, 9.19, 9.49], [5.209, 0.823, 10.857], [9.66, 3.036, 7.751], [7.314, 5.294, 10.071], [9.029, 7.041, 8.503], [10.364, 6.546, 5.972], [6.956, 3.012, 5.766], [6.589, 1.735, 8.426], [8.534, 3.008, 5.369], [9.867, 3.431, 6.177], [7.604, 3.73, 10.256], [2.374, 7.098, 12.221], [7.341, 9.453, 5.503], [6.649, 7.432, 24.66], [9.041, 9.181, 22.653], [3.842, 0.432, 24.607], [2.159, 0.521, 15.731], [6.32, 2.182, 22.849], [10.458, 0.428, 23.138], [6.648, 0.433, 24.66], [3.792, 9.183, 22.65], [8.862, 2.151, 17.119], [7.673, 3.732, 20.656], [7.38, 6.419, 16.724], [3.874, 2.151, 20.481], [0.845, 0.447, 19.102], [7.793, 9.181, 24.237], [10.389, 7.632, 21.038], [8.744, 2.072, 20.493], [5.207, 7.432, 23.133], [8.435, 4.179, 17.52], [3.712, 9.283, 20.614], [2.383, 8.354, 19.547], [9.938, 5.701, 19.21], [6.32, 5.681, 22.848], [3.791, 2.183, 22.651], [1.4, 0.429, 24.663], [3.791, 5.685, 22.651], [2.632, 5.528, 15.881], [9.09, 3.933, 24.612], [4.529, 5.74, 20.016], [2.545, 5.679, 24.238], [6.649, 3.933, 24.662], [1.07, 9.181, 22.85], [10.231, 3.878, 20.955], [7.794, 5.681, 24.238], [2.544, 2.18, 24.238], [7.784, 1.523, 18.661], [7.794, 2.181, 24.238], [1.399, 3.93, 24.666], [3.84, 3.932, 24.606], [5.03, 0.418, 21.024], [10.21, 2.254, 18.876], [9.041, 2.183, 22.654], [3.326, 8.592, 17.474], [10.196, 9.213, 18.957], [3.841, 7.432, 24.609], [10.457, 7.43, 23.138], [5.208, 3.933, 23.134], [2.607, 9.018, 15.574], [6.465, 5.968, 19.276], [2.25, 10.384, 17.712], [8.382, 5.571, 20.58], [1.069, 5.68, 22.851], [2.287, 2.417, 16.513], [10.152, 5.844, 15.917], [7.62, 0.247, 20.722], [1.068, 2.18, 22.853], [6.19, 0.333, 19.222], [4.752, 3.944, 20.952], [4.674, 9.508, 18.858], [1.401, 7.43, 24.663], [2.546, 9.179, 24.237], [10.457, 3.93, 23.139], [7.788, 7.437, 20.901], [9.09, 7.432, 24.613], [9.09, 0.43, 24.611], [10.529, 0.772, 16.648], [8.81, 9.056, 20.603], [5.208, 0.433, 23.135], [0.696, 7.411, 19.175], [6.319, 9.183, 22.847], [10.219, 0.475, 20.917], [9.041, 5.684, 22.653], [5.001, 1.845, 18.933], [8.654, 4.972, 15.876], [7.673, 5.96, 11.498], [9.584, 10.297, 15.09], [6.542, 0.293, 11.633], [6.293, 7.365, 17.817], [1.995, 5.657, 19.936], [4.726, 7.477, 20.998], [0.908, 4.272, 19.495], [5.348, 1.929, 15.4], [9.122, 3.319, 15.304], [1.609, 7.405, 17.384], [9.916, 8.611, 15.418], [4.641, 0.609, 16.296], [8.211, 0.426, 16.108], [2.296, 3.237, 12.565], [5.324, 8.252, 16.59], [6.365, 1.521, 13.895], [2.061, 9.325, 10.048], [7.2, 8.745, 18.607], [4.433, 6.898, 18.299], [1.168, 4.293, 17.706], [2.475, 0.478, 20.338], [8.474, -0.092, 13.562], [1.068, 4.56, 11.594], [3.389, 1.375, 14.211], [2.093, 3.002, 19.943], [2.998, 4.069, 16.767], [0.646, 0.372, 14.34], [1.271, 7.238, 15.284]]}, "run_times": ["melt and quench of 2 cells with the learned potential PET-MAD, 64 runs (173 atoms): 2,756 to 6,761 s each on 4 vCPUs (AMD EPYC, Intel Xeon).", "r²SCAN relaxation, 127 runs (173 atoms): 136 to 1,190 s each on 16 vCPUs (AMD EPYC, Intel Xeon).", "HSE06 single point, 4 runs (173 atoms): 491 to 932 s each on 16 vCPUs (AMD EPYC, Intel Xeon)."]}